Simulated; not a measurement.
{"formula": "ScNiCu4", "space_group": "F-43m", "property": "electric field gradients and quadrupole couplings", "method": {"name": "r²SCAN", "program": "dft", "known_error": "In our tests on 74 crystals, 83 quadrupole couplings of various elements lay typically 10% from the measured ones, and within 25% four times in five, though small ones can be far off."}, "notes": ["The gradients are for atoms at rest. Vzz is the tensor's principal value of largest size. A coupling is the size of eQVzz/h, for the isotope's tabulated quadrupole moment Q (Stone, IAEA, INDC(NDS)-0833, 2021)."], "values": {"sites": {"Sc": {"Vzz_1e21_V_per_m2": 0.0}, "Ni": {"Vzz_1e21_V_per_m2": 0.0}, "Cu": {"Vzz_1e21_V_per_m2": -2.92, "asymmetry": 0.0, "Vzz_axis": "along ⟨111⟩", "isotope": "63Cu", "quadrupole_coupling_size_MHz": 15.5, "highest_NQR_line_MHz": 7.77}}}, "structure": {"cell": {"a": 6.765}, "sites": [["Sc", "4a", 0, 0, 0], ["Ni", "4c", 0.25, 0.25, 0.25], ["Cu", "16e", 0.6243, 0.6243, 0.6243]], "relaxed_in": "r²SCAN", "starting_structure": "a calculated one from the Alexandria database"}, "ground_state": {"method": "r²SCAN", "program": "dft", "energy_above_hull_meV_per_atom": 61, "magnetic_order": "none"}, "notes_on_the_results": {"notes": ["Among the atoms of Cu, Vzz lies along 4 different directions.", "By Löwdin's projections, Cu's d orbitals hold 9.75 electrons, and dxy + dx²−y² − (dxz + dyz)/2 − dz² is +0.01, with z along the axis of Vzz. These counts move charge from anions to cations, so they compare only between sites with like neighbours, and to about 0.03 electron. A positive imbalance makes Vzz more positive, but uneven p orbitals, which aren't counted, often outweigh it."]}, "run_times": {"this_property": ["r²SCAN single point with electric field gradients, 2 runs (6 atoms): 24 s (13×13×13 k-mesh) and 40 s (17×17×17 k-mesh) on 4 vCPUs (Intel Xeon).", "r²SCAN single point (6 atoms, 11×11×11 k-mesh): 32 s on 4 vCPUs (Intel Xeon).", "Together these used 6.4 vCPU-minutes."]}}